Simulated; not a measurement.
{"formula": "RbScVBr6", "space_group": "P-31c", "property": "relaxed structure and formation energy", "method": {"name": "r²SCAN+U+rVV10 (U = 1 eV on V)", "program": "dft", "known_error": "On oxides and halides with a U in our tests, it missed measured formation enthalpies by 0.03 eV per atom and volumes by 2% on average. Its competing phases and elements may have used any of our builds. Put on one zero, their energies agreed within 0.13 meV per atom in nine of ten, but about one magnetic run in fifty ended in another state."}, "notes": ["A learned potential took the relaxation's first steps, and DFT finished it. No distortion of lower symmetry was looked for, except any that an order of spins or orbitals brings, so the crystal may be unstable against one.", "The hull is built from a list of measured and predicted phases of these elements, in the same method. Most of those were relaxed by a learned potential and then loosely by DFT, which in a few left the potential's cell as it was.", "The energies of the metals with a U, and of O₂, F₂ and Cl₂, each have a shift that is fitted to measured formation enthalpies.", "Our list of phases has no other structure of this formula, so none was compared.", "In our tests on five chlorides and bromides, the gap in r²SCAN with a U was up to 1.5 eV too narrow.", "r²SCAN+U+rVV10 can choose the wrong magnetic order, or give one to a crystal that really has none."], "caution": "Some of these results are doubtful; see the notes after them.", "values": {"formation_energy_eV_per_atom": -1.703, "energy_above_hull_meV_per_atom": 35, "band_gap_eV": 2.19, "gap_is_direct": false, "least_direct_gap_eV": 2.23, "density_g_per_cm3": 3.6, "volume_Å3_per_atom": 33.83, "magnetic_order": "ferromagnetic", "kind_of_order_is_decided_in_this_method": false, "net_moment_μB_per_formula_unit": 3.0, "dimensions_of_bonding": 3, "is_polar": false, "nearest_neighbours_Å": {"Sc–Br": 2.65, "V–Br": 2.65, "Rb–Br": 3.37}, "neighbours": {"Rb": "6 Br at 3.37 Å [RbBr₆ octahedron, angles 79 to 101°]", "Sc": "6 Br at 2.65 Å [ScBr₆ octahedron, angles 84 to 95°]", "V": "6 Br at 2.65 Å [VBr₆ octahedron, angles 85 to 95°]", "Br": "1 V at 2.65 Å, 1 Sc at 2.65 Å (V–Br–Sc 95°) and 1 Rb at 3.37 Å"}, "shortest_distances_of_other_pairs_Å": {"Sc–V": 3.92}, "lowest_mixture_of_other_formulas": [{"formula": "Rb3Sc2Br9", "space_group": "P6_3/mmc", "share_of_atoms": 0.518, "formation_energy_eV_per_atom": -2.017, "structure_is_from": "the Materials Project"}, {"formula": "VBr2", "space_group": "P-3m1", "share_of_atoms": 0.333, "formation_energy_eV_per_atom": -1.209, "structure_is_from": "the Materials Project"}, {"formula": "ScBr3", "space_group": "R-3", "share_of_atoms": 0.148, "formation_energy_eV_per_atom": -1.954, "structure_is_by_analogy": true}], "energy_above_that_mixture_meV_per_atom": 35}, "structure": {"cell": {"a": 6.788, "c": 15.26}, "sites": [["Rb", "2b", 0, 0, 0], ["Sc", "2c", "1/3", "2/3", 0.25], ["V", "2d", "2/3", "1/3", 0.25], ["Br", "12i", 0.0003, 0.3637, 0.6503]], "relaxed_in": "r²SCAN+U+rVV10 (U = 1 eV on V)", "before_relaxation": {"source": "a calculated one from the Alexandria database", "space_group": "P-31c", "cell": {"a": 6.856, "c": 15.767}, "sites": [["Rb", "2b", 0, 0, 0], ["Sc", "2c", "1/3", "2/3", 0.25], ["V", "2d", "2/3", "1/3", 0.25], ["Br", "12i", 0.0036, 0.3687, 0.6534]]}}, "notes_on_the_results": {"notes": ["The lowest orders that were compared lie within 1 meV per magnetic atom of each other, so in this method the crystal would order only below about 10 K, if at all, unless other pairs of spins couple more strongly.", "Through its 6 Br, Sc shares edges with 3 V. Through its 6 Br, V shares edges with 3 Sc. That count leaves out Rb.", "The formation energy is relative to bcc Rb, hcp Sc (ferromagnetic in r²SCAN+rVV10, unlike the real metal; the moments lower that metal by about 40 meV per Sc atom), V's fitted energy and solid Br₂.", "The magnetic order is undecided, since the lowest states are too close to rank with confidence.", "Occupations of the d shells' natural orbitals, out of 1 for each spin, with U = 1 eV on V: V, majority 0.99 × 3, 0.17 × 2 and minority 0.13 × 2, 0.03 × 3.", "The band gap is indirect, from M to Γ. Both edges of the gap belong to the majority spin. The least direct gap within one spin lies at Γ."]}, "run_times": {"relaxation_and_ground_state": ["The learned potential PET-OMat, first guess at the structure, which DFT may not use (18 atoms): 9 s on 4 vCPUs (AMD EPYC).", "r²SCAN+U+rVV10 single point, 8 runs (spin-polarised): from 9 s (18 atoms, 32 k-points, light settings) to 32 s (36 atoms, 16 k-points, light settings) on 16 vCPUs (Intel Xeon), summing to 2.5 min.", "r²SCAN+U+rVV10 single point, 3 runs (18 atoms, spin-polarised, light settings): from 8 s (12 k-points) to 11 s (18 k-points) on 4 vCPUs (AMD EPYC), summing to 29 s.", "r²SCAN+U+rVV10 relaxation (18 atoms, 32 k-points, spin-polarised, 6 steps): 23 s on 16 vCPUs (Intel Xeon).", "r²SCAN+U+rVV10 single point (18 atoms, 12 k-points, light settings): 17 s on 4 vCPUs (AMD EPYC).", "r²SCAN+U+rVV10 single point with band energies, 2 runs (18 atoms, 75 k-points, spin-polarised): 19 s (bands at 10 k-points) and 26 s (bands at 30 k-points) on 16 vCPUs (Intel Xeon).", "Together these used 62 vCPU-minutes."]}}